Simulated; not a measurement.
{"formula": "VWCo6", "space_group": "P-6m2", "property": "orbital make-up of the electronic states", "method": {"name": "r²SCAN, with Löwdin's projections of the states", "program": "our DFT code", "known_error": "In our tests on 61 crystals, our DFT code and VASP agreed within 0.05 eV on a centre and 1 point on a share nine times in ten, but another choice of orbitals often changes a share by 10 to 60% of itself, and typically moves a centre by 0.1 eV, or by 0.3 for an early metal's d and 0.7 for a metal's p."}, "notes": ["Our DFT code projects the states on free atoms' orbitals, made orthogonal by Löwdin's method, and our own script averages over energy, so counts and shares are approximate.", "A shell's centre is the mean energy of the middle 80% of its filled states, over all its element's atoms, and its marks are the means around their 10% and 90% points. Its count includes its share of the bonds, so a formally empty shell has one too.", "Energies are from the Fermi level, and states are counted down to −12 eV, or −17 for V 3d and W 5d. A shell may have gaps between its marks, so its centre is a mean and needn't be a level. Weight in a distant band can pull a mark far out, and the centre too.", "Densities of states are of both spins, and are converged to about 5%, except beside narrow peaks and in dips. Those at the Fermi level are averaged over about 0.1 eV, so beside a steep edge they take in its tail.", "The rest of the states lies in shells that aren't named, such as most elements' outer s, or in no orbital, as between the atoms. Most metals' empty p shells aren't projected on, so their neighbours' counts and shares take in part of that weight.", "These states are calculated without spin–orbit coupling, which would split W 5d.", "The remaining notes are on the crystal's structure and ground state.", "r²SCAN puts the magnetic metals Cr, Fe and Co too low in energy beside many of their compounds, so one that has been made can seem unstable, most of all where that element is among its competing phases.", "r²SCAN can give a metal moments that are too large, or that the real one lacks, and can choose the wrong order."], "values": {"filled_shells": {"V 3d": {"electrons_per_atom": 3.9, "centre_eV": -2.52, "lower_mark_eV": -4.7, "upper_mark_eV": -0.8}, "W 5d": {"electrons_per_atom": 5.1, "centre_eV": -3.71, "lower_mark_eV": -5.4, "upper_mark_eV": -1.3}, "Co 3d": {"electrons_per_atom": 7.9, "centre_eV": -2.24, "lower_mark_eV": -4.3, "upper_mark_eV": -0.7}}, "states_at_the_fermi_level_per_eV_per_atom": 0.28, "mean_states_per_eV_per_atom_in_ranges_from_the_fermi_level": {"−1.5 to 0 eV": 1.55, "−0.3 to 0 eV": 0.45, "0 to 0.3 eV": 0.53, "0 to 1.5 eV": 1.07}, "shares_at_the_fermi_level_percent": {"Co 3d": 73, "V 3d": 6, "W 5d": 5, "the rest": 16}, "states_at_the_fermi_level_per_eV_per_atom_of_its_element": {"V 3d": 0.14, "W 5d": 0.1, "Co 3d": 0.27}}, "structure": {"cell": {"a": 5.027, "c": 4.042}, "sites": [["V", "1a", 0, 0, 0], ["W", "1d", "1/3", "2/3", 0.5], ["Co", "3j", 0.505, 0.495, 0], ["Co", "3k", 0.8308, 0.1692, 0.5]], "relaxed_in": "r²SCAN", "starting_structure": "a calculated one, made by putting other elements into a structure from the Materials Project or the Crystallography Open Database and relaxing it with the learned potential PET-OMat"}, "ground_state": {"method": "r²SCAN", "program": "our DFT code", "energy_above_hull_meV_per_atom": 74, "magnetic_order": "ferrimagnetic"}, "notes_on_the_results": {"notes": ["Within 1.5 eV of the Fermi level the density of states, per eV and atom and averaged over about 0.1 eV, is highest (2.17) at −1.10 eV. Within 1.5 eV of the Fermi level it is lowest (0.25) at −0.05 eV."]}, "run_times": {"this_property": ["Our DFT code, r²SCAN single point with density of states (8 atoms, 576 k-points, 3,600-point k-mesh for the density of states, spin-polarised): 46 s on 16 vCPUs (AMD EPYC)."]}}